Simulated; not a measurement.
{"formula": "Ag2BiAlSe4", "space_group": "Pmn2_1", "property": "electric field gradients and quadrupole couplings", "method": {"name": "r²SCAN+rVV10", "program": "dft", "known_error": "In our tests on 74 crystals, 83 quadrupole couplings of various elements lay typically 10% from the measured ones, and within 25% four times in five, though small ones can be far off."}, "notes": ["The gradients are for atoms at rest. Vzz is the tensor's principal value of largest size. A coupling is the size of eQVzz/h, for the isotope's tabulated quadrupole moment Q (Stone, IAEA, INDC(NDS)-0833, 2021, and for Bi arXiv:2503.19488). A site's number counts its element's sites in the structure's order. The gradients are calculated with harder PAW data than usual, which can change the gradients at elements other than Bi by about a tenth.", "Spin–orbit coupling is left out, which can move the gradients at and beside Bi. In our tests it moved some heavy elements' by next to nothing, and Bi's in Bi₂Se₃ by over half.", "The remaining notes are on the crystal's structure and ground state.", "r²SCAN+rVV10 puts Cu's and Ag's filled d levels too high, so such a compound's gap is typically 0.6 to 1.1 eV too narrow, and can close.", "With spin–orbit coupling a gap in r²SCAN+rVV10 is usually too narrow, so it needn't be nearer the real one than the gap without."], "caution": "Some of these results are doubtful; see the notes after them.", "values": {"sites": {"Ag": {"Vzz_1e21_V_per_m2": 3.34, "asymmetry": 0.96}, "Bi": {"Vzz_1e21_V_per_m2": -9.49, "asymmetry": 0.58, "Vzz_axis": "at 31° to its shortest bond (to Se)", "isotope": "209Bi", "quadrupole_coupling_size_MHz": 96.9, "highest_NQR_line_MHz": 15.7}, "Al": {"Vzz_1e21_V_per_m2": 0.87, "asymmetry": 0.63, "isotope": "27Al", "quadrupole_coupling_size_MHz": 3.07, "highest_NQR_line_MHz": 0.865}, "Se1": {"Vzz_1e21_V_per_m2": 19.3, "asymmetry": 0.21}, "Se2": {"Vzz_1e21_V_per_m2": 18.9, "asymmetry": 0.52}, "Se3": {"Vzz_1e21_V_per_m2": 10.1, "asymmetry": 0.18}}}, "structure": {"cell": {"a": 9.339, "b": 6.936, "c": 6.619}, "sites": [["Ag", "4b", 0.2531, 0.1942, 0], ["Bi", "2a", 0, 0.2884, 0.4746], ["Al", "2a", 0, 0.6617, 0.9967], ["Se", "2a", 0, 0.3329, 0.8878], ["Se", "2a", 0, 0.6659, 0.3635], ["Se", "4b", 0.2088, 0.8247, 0.8923]], "relaxed_in": "r²SCAN+rVV10", "starting_structure": "a calculated one from the Alexandria database"}, "ground_state": {"method": "r²SCAN+rVV10", "program": "dft", "energy_above_hull_meV_per_atom": 83, "magnetic_order": "none"}, "notes_on_the_results": {"notes": ["By Löwdin's projections, Bi's p orbital along the axis of Vzz holds 0.78 electrons, and the two across it 0.76 each on average. These counts move charge from anions to cations, so they compare only between sites with like neighbours, and to about 0.03 electron. In our tests an imbalance of under 0.2 electron followed the gradient poorly.", "Where the asymmetry is near 1, Vzz's sign and axis say little."]}, "run_times": {"this_property": ["r²SCAN+rVV10 single point with electric field gradients (16 atoms, 96 k-points, 800 eV cutoff): 49 s on 16 vCPUs (AMD EPYC).", "r²SCAN+rVV10 single point (16 atoms, 96 k-points): 26 s on 16 vCPUs (AMD EPYC).", "Together these used 20 vCPU-minutes."]}}